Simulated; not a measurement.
{"formula": "Mg3HgS4", "space_group": "Pmn2_1", "property": "point defect", "of": {"defect": "Al on Mg's site", "site": ["Mg", "2a", 0, 0.1684, 0]}, "method": {"name": "r²SCAN supercell at one k-point, searched from several starting structures in PBEsol, corrected for its size, and set against HSE06's band edges", "program": "VASP 6.6.1, with our DFT code for the band edges and the permittivity, and pydefect 0.10.1 for the correction", "known_error": "Twenty donors' levels were 0.15 eV from measured ones on average, but the seven deeper than 0.1 eV were 0.4 off and the worst 1.4; formation energies were 0.5 eV off for Schottky and Frenkel pairs, nearly all in halides, and a like calculation of neutral oxygen vacancies was 0.8 eV off."}, "notes": ["The remaining notes are on the crystal's structure and ground state.", "The gap in r²SCAN is typically 20 to 30% too narrow, by our tests."], "caution": "Some of these results are doubtful; see the notes after them.", "values": {"host_band_gap_eV": 3.22, "stable_charges": [1, 0], "further_charges_may_be_stable": true, "transition_levels": [{"charges": "+1/0", "above_valence_band_eV": 2.77, "below_conduction_band_eV": 0.45, "kind": "electron localised at the defect"}], "formation_energy_with_fermi_level_at_valence_band_top_eV": {"+1": -1.87, "0": 0.9, "-1": 4.33, "-2": 7.82, "-3": 10.96}, "formation_energy_with_fermi_level_in_mid_gap_eV": -0.26, "growth_for_these_energies": {"favours_the_defect": "most", "chemical_potentials_from_elements_at_0_K_eV": {"Al": -2.51, "Mg": -2.87}, "in_equilibrium_with": ["the phases into which the crystal would decompose, in its place", "elemental Hg", "solid HgS from the Materials Project", "solid MgS from the Materials Project", "solid MgAl₂S₄ from the Materials Project"]}, "unpaired_electrons": {"+1": 0, "0": 1}, "capture_of_a_carrier": {"charge_before": 0, "captures": "hole", "zero_phonon_line_eV": 2.77, "relaxation_energy_eV": 0.84, "mean_phonon_energy_meV": 28, "huang_rhys_factor": 29.6, "classical_barrier_to_nonradiative_capture_eV": 1.11, "emission_peak_if_radiative_eV": 1.93, "emission_width_at_300_K_eV": 0.51}}, "structure": {"cell": {"a": 8.114, "b": 7.025, "c": 6.585}, "sites": [["Mg", "2a", 0, 0.1684, 0], ["Mg", "4b", 0.2501, 0.6662, 0.0005], ["Hg", "2a", 0, 0.8333, 0.4975], ["S", "2a", 0, 0.1791, 0.6277], ["S", "2a", 0, 0.8351, 0.1064], ["S", "4b", 0.2413, 0.3389, 0.1282]], "relaxed_in": "r²SCAN", "starting_structure": "a calculated one from the Alexandria database"}, "ground_state": {"method": "r²SCAN", "program": "our DFT code", "energy_above_hull_meV_per_atom": 29, "magnetic_order": "none"}, "notes_on_the_results": {"notes": ["Charges from +1 to −3 were calculated, in a supercell of 48 atoms whose images lie 9.6 Å apart. There, at one mean-value k-point, away from Γ, VASP relaxed 18 defect structures with PBEsol, and then, with r²SCAN, the best at each charge that the defect held. A relaxation stops, often at its first step in the second functional, once it is predicted to gain under 4 meV more in the first or 8 meV in the second, and that gain is counted. One that runs out of steps may have up to 50 meV left. The size correction (after Kumagai and Oba) uses a static permittivity of 8.0 to 8.7 by axis. Of two sites it is on the one that is lowest at a charge of +1, by 0.01 eV in PBEsol. Its other charges were started only there, and on another site its levels may differ.", "Aligned by the mean electrostatic potential, HSE06's valence-band top lies 0.41 eV below r²SCAN's, and its conduction-band bottom 0.14 eV above r²SCAN's, whose gap is 2.67 eV with the supercell's settings. These values leave out spin–orbit coupling, which hardly changes the ground state's gap. Unless it is said below, a deep level stays put while those edges move, so its depth changes by that edge's shift.", "At the level (+1/0) the electron is localised on a single Hg (one with 4 S neighbours). Its energy is taken from the orbital that it fills, in the distorted cell with that orbital empty, since r²SCAN would spread it out, and moves with the conduction-band bottom from r²SCAN to HSE06. It isn't known whether the defect can turn negative, since no starting structure put a second electron into the first one's distortion.", "At a charge of +1, it has 4 S at 2.29 Å, where Mg had 4 S at 2.45 Å. At a charge of 0 the defect has the localised electron. 45% of its orbital is on one Hg, with 46% in all on four S nearby. The Hg's 4 bonds to S, of 2.56 to 2.71 Å, lengthen by between 0.20 and 0.24 Å. The Hg moves 0.19 Å relative to those neighbours.", "At a charge of −1 it or the atoms near it can rearrange, but the best such structure that was found misses being stable by 0.20 eV where it comes nearest: it has 4 S at 2.21 to 2.28 Å, where Mg had 4 S at 2.45 Å, and one Hg atom has moved 1.6 Å off its site.", "These energies put the crystal 29 meV per atom above its competing phases of other formulas, which is within the functional's error, so it is taken as level with them, which narrows the chemical potentials' range or fixes them.", "At a charge of 0 the defect can capture a hole from the valence-band top, which frees 2.77 eV. The atoms then move, by 5.0 amu^½ Å in mass-weighted distance, and give 0.84 eV to phonons, so the emission peaks at 1.93 eV. Of that relaxation, 0.15 eV is the correction for the cell's size, mostly for the ions' polarisation beyond it. The motion and its forces are only those within the cell. By the forces that set off that motion, the phonons' mean energy is 28 meV, and so the Huang–Rhys factor is 30. That makes the band 0.36 eV wide at half its height in the cold, and 0.51 eV at 300 K. The two states' parabolas cross 1.1 eV up, which is the classical barrier to capture without light. Any error in HSE06's gap passes into these energies. Stiff modes rule the phonons' mean energy, so the Huang–Rhys factor is a lower bound. The hole is taken from its band's edge, though by this method it first traps itself in this crystal, by 0.28 eV, which would lower the zero-phonon line by as much. In our tests in GaN, this method's emission peaks were 0.15 to 0.9 eV too low.", "At a charge of −1 and −3 at least one starting structure didn't settle, or rearranged the whole cell, and is left out.", "With the Fermi level less than 1.87 eV above the valence-band top its energy is below zero, so it would form until it had pushed the Fermi level back.", "Only the nearest neighbours are listed, so longer bonds may be left out. HSE06 often makes so wide a gap too narrow, by a few tenths of an eV or, in the widest, by over 2 eV, so levels may lie further from one edge or both than is given, and one just inside the true gap may be missed. The edges' error also passes into the formation energies of charged states, and of those with a shallow or localised carrier."]}, "run_times": {"this_property": ["Our DFT code, r²SCAN single point (16 atoms, 36 k-points): 15 s on 4 vCPUs (AMD EPYC).", "Our DFT code, HSE06 single point (16 atoms, 36 k-points): 96 s on 16 vCPUs (AMD EPYC).", "Our DFT code, r²SCAN single point with band energies (16 atoms, 54 k-points, bands at 4 k-points): 17 s on 4 vCPUs (AMD EPYC).", "Our DFT code, r²SCAN DFPT Γ-point phonons, permittivity and Born charges with their ground state (16 atoms, 48 k-points, further k-points of its own for the field's response): 66 s on 16 vCPUs (AMD EPYC).", "pydefect, finite-size charge corrections, 26 runs: 2 to 3 s each on 4 vCPUs, summing to 55 s.", "Its runs, timed or not, include those on the perfect crystal, and any on an element, but not those behind its hull of competing phases."]}}